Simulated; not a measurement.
{"material": "amorphous Si₀.₈Nb₀.₂O₂.₁ on SiGe₃", "family": "amorphous insulators on silicon, germanium and other cubic channels", "design": {"channel": "SiGe3", "host": "Si", "guest": "Nb", "share": 0.2, "nitrogen": 0}, "what": "one cell of amorphous Si₀.₈Nb₀.₂O₂.₁", "formula": "Nb8O84Si32", "method": "Quenched from the melt with the learned potential PET-MAD, which also gave the vibrations, and relaxed with its cell in r²SCAN (our DFT code). The gap with vibrations is from one snapshot, so its difference from the gap at rest is noisy. A gap is at Γ. It passes over one filled level for every 20 anions, and up to as many empty ones that are spread over fewer than ten atoms. The optical permittivity is from r²SCAN in VASP.", "check_against_measurements": {"summary": "This method failed its check, against internal photoemission from one group on 12 channels and photoemission from seven groups on silicon. Between channels, a change in the insulator's conduction edge over the channel's valence edge was 0.68 eV off (root mean square), where 0.5 was allowed and predicting no change gives 0.70. A change of insulator was 0.69 eV off for electrons, against 0.64, and 0.87 for holes, against 0.92. Without silica, both were about twice as far off as predicting no change. Against internal photoemission, the conduction edges of insulators other than silica lay 0.5 eV too low on silicon, on average, and 0.5 eV too high on germanium. Barriers for holes were 0.7 eV too high on average, and Al₂O₃'s and HfO₂'s on silicon 0.9 to 2.3 eV too high. Nine of the alloy channels weren't compared, SiGe among them. The channel's gap, which the barrier for electrons subtracts, is unchecked, as are the density, the permittivity and the bonds.", "properties": {}}, "caveats": ["By our own rule, a cell is partly crystallised if its cations' strongest Bragg peak is over half a perfect crystal's. Glassy ones have 0.15 to 0.4 of it, and some lie between.", "The hybrid's gaps of these glasses can miss those of real films by about 2 eV either way. Silica's is 9.9 eV against a measured 8.9 (Afanas'ev and Stesmans, 2000)."], "quench_ps": 13.8, "partly_crystallised": false, "density_g_cm3": 2.607, "optical_permittivity_zz": 2.47, "gap_ev": {"r2scan": 4.638, "hse06": 5.592, "dielectric_dependent_pbe0": 7.887, "dielectric_dependent_pbe0_with_vibrations": 7.846}, "cations": {"Nb": {"anions_around": 5.0, "median_bond_angstrom": 1.92}, "Si": {"anions_around": 4.0, "median_bond_angstrom": 1.619}}, "largest_force_left_ev_angstrom": 0.024, "structure_from_learned_potential": {"lattice_angstrom": [[12.335, 0.0, 0.0], [0.0, 12.335, 0.0], [0.0, 0.0, 12.335]], "sites_fractional": [["O", 0.6772, 0.6848, 0.7924], ["O", 0.3697, 0.7976, 0.3688], ["O", 0.8511, 0.0093, 0.9466], ["O", 0.9135, 0.4664, 0.2507], ["Si", 0.7466, 0.3573, 0.0629], ["O", 0.5218, 0.5992, 0.4282], ["O", 0.8789, 0.0588, 0.7357], ["Si", 0.5876, 0.2166, 0.7198], ["Si", 0.7335, 0.9572, 0.4568], ["O", 0.9777, 0.4852, 0.8859], ["O", 0.0851, 0.0471, 0.2901], ["O", 0.7972, 0.4795, 0.7762], ["Si", 0.6262, 0.5233, 0.4063], ["Nb", 0.9142, 0.755, 0.5129], ["O", 0.0342, 0.2416, 0.4456], ["Si", 0.2531, 0.7223, 0.696], ["O", 0.0265, 0.0165, 0.0718], ["O", 0.3387, 0.7206, 0.1687], ["O", 0.9162, 0.4196, 0.5258], ["Si", 0.0189, 0.7957, 0.7563], ["O", 0.6842, 0.5676, 0.2948], ["O", 0.1526, 0.0924, 0.8204], ["O", 0.6108, 0.6693, 0.1236], ["Si", 0.8645, 0.9613, 0.8247], ["O", 0.5357, 0.1622, 0.8283], ["O", 0.927, 0.6809, 0.2149], ["Nb", 0.1637, 0.0337, 0.138], ["O", 0.9338, 0.2964, 0.7925], ["O", 0.9086, 0.8392, 0.07], ["O", 0.3478, 0.9707, 0.8426], ["O", 0.5801, 0.3473, 0.7362], ["Si", 0.5318, 0.4259, 0.8326], ["Si", 0.4227, 0.8969, 0.7642], ["O", 0.3174, 0.1678, 0.6436], ["O", 0.2494, 0.2017, 0.3661], ["O", 0.8095, 0.3034, 0.1638], ["Nb", 0.1042, 0.1904, 0.3144], ["Si", 0.5787, 0.1913, 0.1172], ["O", 0.6897, 0.8692, 0.173], ["O", 0.1861, 0.3974, 0.3399], ["Si", 0.7259, 0.5722, 0.8438], ["O", 0.6599, 0.8078, 0.9695], ["Si", 0.3484, 0.5091, 0.7052], ["O", 0.4509, 0.5166, 0.7859], ["O", 0.7824, 0.0392, 0.5456], ["O", 0.3879, 0.5418, 0.5839], ["Si", 0.7171, 0.9936, 0.2079], ["O", 0.1399, 0.2747, 0.6607], ["Si", 0.4172, 0.0944, 0.6003], ["O", 0.7164, 0.513, 0.5021], ["Si", 0.6588, 0.8093, 0.8383], ["O", 0.2966, 0.3388, 0.5151], ["Si", 0.2676, 0.2901, 0.6324], ["Si", 0.8935, 0.3366, 0.2559], ["O", 0.006, 0.6486, 0.0223], ["O", 0.6326, 0.0795, 0.1564], ["O", 0.5223, 0.1722, 0.6138], ["O", 0.262, 0.7149, 0.5647], ["O", 0.2884, 0.5847, 0.3714], ["Si", 0.2662, 0.0649, 0.8838], ["Si", 0.9191, 0.2935, 0.4844], ["O", 0.7288, 0.009, 0.3372], ["O", 0.8012, 0.8456, 0.4569], ["O", 0.7102, 0.1775, 0.7028], ["O", 0.5214, 0.4767, 0.1927], ["Si", 0.8457, 0.53, 0.5157], ["O", 0.0052, 0.274, 0.231], ["O", 0.1476, 0.7878, 0.7378], ["O", 0.2048, 0.5337, 0.1736], ["O", 0.9585, 0.8218, 0.6434], ["O", 0.494, 0.8488, 0.1027], ["O", 0.8147, 0.6149, 0.9331], ["O", 0.6111, 0.9336, 0.4974], ["Si", 0.9512, 0.5822, 0.2972], ["Si", 0.631, 0.5507, 0.1751], ["Si", 0.9049, 0.9713, 0.0606], ["O", 0.1075, 0.7807, 0.137], ["O", 0.4702, 0.3451, 0.9169], ["O", 0.2462, 0.6582, 0.9626], ["O", 0.477, 0.1641, 0.0386], ["O", 0.8806, 0.6048, 0.4069], ["O", 0.7093, 0.4776, 0.0993], ["O", 0.6521, 0.2696, 0.0408], ["Nb", 0.3947, 0.855, 0.2224], ["Si", 0.9834, 0.7425, 0.1138], ["O", 0.8782, 0.2185, 0.5826], ["Si", 0.8813, 0.4029, 0.8481], ["Si", 0.2866, 0.3254, 0.3867], ["O", 0.7592, 0.886, 0.7967], ["O", 0.3325, 0.1784, 0.8883], ["O", 0.3579, 0.7868, 0.7412], ["O", 0.235, 0.0243, 0.0041], ["O", 0.3125, 0.3822, 0.7136], ["O", 0.0274, 0.7696, 0.4343], ["O", 0.4648, 0.7777, 0.54], ["O", 0.5047, 0.9279, 0.3075], ["O", 0.076, 0.5772, 0.3326], ["O", 0.4003, 0.0453, 0.4791], ["O", 0.8352, 0.0212, 0.1581], ["O", 0.879, 0.6218, 0.6005], ["Si", 0.454, 0.2141, 0.9193], ["Nb", 0.3804, 0.6552, 0.4785], ["Nb", 0.0795, 0.2324, 0.7965], ["O", 0.9785, 0.685, 0.8119], ["Si", 0.9459, 0.6094, 0.912], ["O", 0.1396, 0.3099, 0.8916], ["O", 0.256, 0.5966, 0.7379], ["O", 0.6261, 0.4986, 0.8894], ["O", 0.1826, 0.1753, 0.1629], ["O", 0.8182, 0.3621, 0.9553], ["O", 0.9788, 0.8955, 0.8321], ["O", 0.5435, 0.2599, 0.2227], ["Si", 0.615, 0.7974, 0.0916], ["Nb", 0.4682, 0.9047, 0.4567], ["O", 0.2826, 0.9515, 0.2051], ["O", 0.5882, 0.3992, 0.3798], ["Nb", 0.2161, 0.669, 0.0973], ["Si", 0.1923, 0.5251, 0.305], ["Si", 0.8112, 0.1228, 0.6412], ["Si", 0.5113, 0.374, 0.2765], ["O", 0.4365, 0.9766, 0.6589], ["O", 0.3897, 0.3626, 0.3199], ["O", 0.5439, 0.8627, 0.8021], ["O", 0.8466, 0.2978, 0.3734]]}, "structure_after_r2scan": {"lattice_angstrom": [[12.562, 0.228, 0.057], [0.228, 11.831, 0.138], [0.057, 0.138, 12.803]], "sites_fractional": [["O", 0.6848, 0.6896, 0.8002], ["O", 0.3812, 0.7985, 0.3622], ["O", 0.8573, 0.0256, 0.9386], ["O", 0.8931, 0.4735, 0.2528], ["Si", 0.7469, 0.3496, 0.0668], ["O", 0.5089, 0.5955, 0.419], ["O", 0.8719, 0.0476, 0.7211], ["Si", 0.5909, 0.2206, 0.724], ["Si", 0.7443, 0.9547, 0.4454], ["O", 0.9745, 0.4707, 0.9043], ["O", 0.0867, 0.0497, 0.2837], ["O", 0.8024, 0.4741, 0.7894], ["Si", 0.6144, 0.5183, 0.3953], ["Nb", 0.9218, 0.7475, 0.5261], ["O", 0.0304, 0.2339, 0.442], ["Si", 0.2524, 0.7279, 0.6938], ["O", 0.0223, 0.0343, 0.0716], ["O", 0.3457, 0.7258, 0.1664], ["O", 0.9065, 0.4173, 0.5092], ["Si", 0.0179, 0.789, 0.7634], ["O", 0.6711, 0.5659, 0.2881], ["O", 0.1644, 0.0969, 0.8188], ["O", 0.6007, 0.67, 0.1197], ["Si", 0.861, 0.9656, 0.8246], ["O", 0.5461, 0.162, 0.8313], ["O", 0.9242, 0.6946, 0.2154], ["Nb", 0.159, 0.0464, 0.1348], ["O", 0.9415, 0.2865, 0.8011], ["O", 0.9161, 0.8465, 0.0584], ["O", 0.3458, 0.9602, 0.8582], ["O", 0.5854, 0.3559, 0.7408], ["Si", 0.5351, 0.434, 0.8341], ["Si", 0.4217, 0.8939, 0.7753], ["O", 0.3185, 0.1626, 0.6349], ["O", 0.2511, 0.1935, 0.3695], ["O", 0.8137, 0.2968, 0.1644], ["Nb", 0.1077, 0.1954, 0.3158], ["Si", 0.5719, 0.187, 0.1157], ["O", 0.6932, 0.8603, 0.1754], ["O", 0.1818, 0.3934, 0.3474], ["Si", 0.7306, 0.5712, 0.852], ["O", 0.661, 0.8143, 0.976], ["Si", 0.3564, 0.5107, 0.7019], ["O", 0.4522, 0.5256, 0.7829], ["O", 0.7569, 0.0429, 0.5394], ["O", 0.3928, 0.5462, 0.5837], ["Si", 0.7205, 0.9897, 0.2042], ["O", 0.148, 0.2875, 0.6547], ["Si", 0.4286, 0.094, 0.6092], ["O", 0.7056, 0.5087, 0.4847], ["Si", 0.6584, 0.8141, 0.8497], ["O", 0.3017, 0.3409, 0.5104], ["Si", 0.2738, 0.2929, 0.6258], ["Si", 0.8886, 0.3366, 0.2556], ["O", 0.999, 0.6398, 0.0316], ["O", 0.6278, 0.0713, 0.1559], ["O", 0.5219, 0.1822, 0.6251], ["O", 0.2635, 0.7265, 0.5667], ["O", 0.2697, 0.59, 0.3831], ["Si", 0.2713, 0.0689, 0.8883], ["Si", 0.9133, 0.2856, 0.4748], ["O", 0.7363, 0.0086, 0.3282], ["O", 0.8428, 0.8643, 0.4505], ["O", 0.711, 0.1809, 0.699], ["O", 0.5163, 0.4746, 0.1892], ["Si", 0.8302, 0.5304, 0.5015], ["O", 0.0073, 0.2858, 0.2366], ["O", 0.1435, 0.7897, 0.7359], ["O", 0.2088, 0.5349, 0.1885], ["O", 0.9485, 0.8059, 0.6585], ["O", 0.4968, 0.8644, 0.1049], ["O", 0.8159, 0.6139, 0.9379], ["O", 0.6321, 0.8941, 0.4694], ["Si", 0.9392, 0.5884, 0.296], ["Si", 0.6239, 0.5475, 0.172], ["Si", 0.9064, 0.9843, 0.0515], ["O", 0.1059, 0.7781, 0.1345], ["O", 0.4739, 0.3503, 0.915], ["O", 0.2469, 0.6454, 0.9762], ["O", 0.4797, 0.161, 0.0329], ["O", 0.8714, 0.6155, 0.4033], ["O", 0.7058, 0.4754, 0.099], ["O", 0.6505, 0.267, 0.0501], ["Nb", 0.3967, 0.864, 0.219], ["Si", 0.9839, 0.7437, 0.1118], ["O", 0.8739, 0.2103, 0.5725], ["Si", 0.883, 0.391, 0.8608], ["Si", 0.2871, 0.321, 0.3885], ["O", 0.7524, 0.8965, 0.8096], ["O", 0.3431, 0.1799, 0.8828], ["O", 0.3551, 0.7888, 0.739], ["O", 0.2313, 0.0417, 0.0059], ["O", 0.328, 0.3779, 0.7049], ["O", 0.0472, 0.7303, 0.4758], ["O", 0.4594, 0.7803, 0.5349], ["O", 0.5003, 0.9422, 0.2986], ["O", 0.0619, 0.5728, 0.3272], ["O", 0.4316, 0.0425, 0.4921], ["O", 0.8296, 0.0242, 0.1457], ["O", 0.8541, 0.615, 0.5931], ["Si", 0.4606, 0.2141, 0.9166], ["Nb", 0.3719, 0.6588, 0.4766], ["Nb", 0.0925, 0.2421, 0.7886], ["O", 0.9896, 0.6742, 0.8258], ["Si", 0.9459, 0.6022, 0.924], ["O", 0.1523, 0.325, 0.8737], ["O", 0.2574, 0.5956, 0.7324], ["O", 0.6266, 0.5028, 0.8916], ["O", 0.181, 0.1897, 0.1665], ["O", 0.8156, 0.3465, 0.9608], ["O", 0.9737, 0.8933, 0.8333], ["O", 0.5265, 0.2508, 0.2174], ["Si", 0.6142, 0.8029, 0.093], ["Nb", 0.485, 0.9004, 0.4435], ["O", 0.2785, 0.9576, 0.1991], ["O", 0.5808, 0.3895, 0.3694], ["Nb", 0.2244, 0.6691, 0.1057], ["Si", 0.1831, 0.5277, 0.3134], ["Si", 0.8031, 0.1177, 0.6321], ["Si", 0.5019, 0.3693, 0.2725], ["O", 0.4444, 0.9831, 0.6816], ["O", 0.383, 0.3648, 0.3185], ["O", 0.5388, 0.8547, 0.8167], ["O", 0.8437, 0.2873, 0.3673]]}, "run_times": ["r²SCAN and HSE06 on the channel's crystal in our DFT code (8 atoms): 227 s on 16 vCPUs (AMD EPYC).", "melt, quench and vibrations of the glass with PET-MAD, 6 runs (124 atoms): 2,899 to 3,081 s each on 4 vCPUs (AMD EPYC).", "r²SCAN relaxation of the glass in our DFT code, 6 runs (124 atoms): 140 to 520 s each on 16 vCPUs (AMD EPYC, Intel Xeon).", "levels of the glass in our DFT code, once with HSE06 and twice with dielectric-dependent PBE0, 6 runs (124 atoms): 265 to 949 s each on 16 vCPUs (AMD EPYC, Intel Xeon).", "melt and quench of the insulator on the channel with PET-MAD, 10 runs (228 atoms): 927 to 2,066 s each on 16 vCPUs (AMD EPYC).", "r²SCAN relaxation of the stack in our DFT code, 10 runs (228 atoms): 238 to 492 s each on 16 vCPUs (Intel Xeon)."]}